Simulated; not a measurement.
{"material": "amorphous SiO₂/largely crystalline HfO₂ with an oxide layer of 75% Ra and 25% Ta", "family": "dipole layers between amorphous silica and largely crystalline hafnia", "design": {"dopant": "Ra", "codopant": "Ta", "share": 25}, "added_cations_1e14_per_cm2": {"Ra": 5.44, "Ta": 1.81}, "method": "Learned potentials made this structure. NEP89 quenched the two films, and PET-MAD relaxed them, and then, with every mass set to 25 u, melted the middle of the stack at 5000 K, held it at 3200 K for 4.5 ps, cooled it to 1400 K in 9 ps and then to 100 K, and relaxed it. r²SCAN at 500 eV (PAW, Γ point, dipole correction) then relaxed it for up to 12 steps, towards 0.12 eV/Å. Atoms tagged 0 stayed where the potentials put them, and those tagged 2 moved as one body. The undoped stacks' and crystalline oxides' values were calculated beforehand in the DFT code, with the same PAW files. A threshold shift is the vacuum step of a blank, which is the same stack with a layer of HfO₂, less this stack's.", "check_against_measurements": "This method missed its check: for six elements, differences between mean shifts were 0.32 V off, where 0.25 was allowed and predicting no change gives 0.44. That supports a large change's direction, and not its size. The other quantities are unchecked. No measured shift was compared for Ra.", "limits": "There is no silicon channel, gate metal or fixed charge, and the layer was put at the interface by hand. The potentials have no explicit long-range electrostatics. PET-MAD's energies favour large dipoles more than r²SCAN's do, so it probably exaggerates differences between layers. The slab's free faces can set its gap. The melt's height is fixed by an assumed volume for each oxide, which the added thickness mostly repeats.", "note": "This is one small glass. Its step scatters from glass to glass by 0.6 to 1.2 V, depending on the layer, so only the mean of many is a prediction. A state's shares are as the DFT code divides it among the atoms, and another division would give other shares.", "zero_of_the_shifts": "The blank only adds HfO₂ to HfO₂, which should shift nothing, yet its vacuum step lies 0.26 ± 0.05 V from that of the stack with no layer, for an unknown cause. So the zero of these shifts is unsure by about that much, and those from the blank were mostly more negative than the measured ones.", "threshold_shift_of_all_cells_V": {"mean": -0.951, "standard_error": 0.089, "cells": 128, "mean_from_the_stack_with_no_layer": -0.686}, "r2SCAN": {"vacuum_step_hafnia_less_silica_eV": 0.234, "slab_gap_eV": 3.58, "highest_filled_state_shares": {"O": 0.94, "Si": 0.0, "Hf": 0.03, "Ta": 0.0, "Ra": 0.03}, "lowest_empty_state_shares": {"O": 0.67, "Si": 0.3, "Hf": 0.0, "Ta": 0.0, "Ra": 0.02}, "threshold_shift_V": -1.118, "largest_force_left_eV_per_angstrom": 0.114, "dopants": {"Ra": {"effective_coordination_number": 6.17, "oxygen_bond_angstrom": 2.794, "share_of_its_oxygens_on_Si": 0.08, "share_of_its_oxygens_on_Hf": 0.83}, "Ta": {"effective_coordination_number": 4.67, "oxygen_bond_angstrom": 1.935, "share_of_its_oxygens_on_Si": 0.0, "share_of_its_oxygens_on_Hf": 0.56}}, "Si_O_Si_bridges": 48, "oxygens_on_one_Si": 0, "O_O_bonds": 0}, "structure_from_the_learned_potentials": {"cell_angstrom": [10.5, 10.5, 30.0], "elements": "O Si O O O O Si O O O Si O O Si O O Si Si Si O O Si O O O Si Si O Si O O O Si O O Si Si O O Si O Si O Si O O O O Si Si O O Si O O Si O O Si O O O O O O O Si O O O Si O O O Hf O O O O O Hf O O Hf O O Hf O O O Hf O O O Hf O O O Hf O Hf O O O O O O O O O O O Hf O O Hf Hf Hf O O Hf O O Hf Hf Hf Hf Hf Hf Hf O O O Hf Hf Hf O O O O O O Hf O O Ta O O Ra O O Ra O Ra O Ra O O Ra Ra O O Ta", "tags": "0100100010110011011101001011001101001001100010000001001000010111011011111122122211121122122121122121112221121222221121222221212221111111211112121111111111111111111", "positions_angstrom": [[7.891, 5.193, 6.398], [9.334, 1.812, 10.494], [6.822, 0.282, 8.128], [1.609, 0.13, 8.079], [1.88, 1.553, 10.372], [0.536, 1.276, 5.957], [8.693, 3.921, 7.062], [8.406, 7.182, 8.1], [3.505, 9.004, 12.063], [0.491, 7.145, 7.992], [8.83, 4.69, 10.168], [7.814, 1.703, 9.957], [2.058, 3.404, 5.448], [9.74, 7.282, 9.038], [9.677, 6.108, 10.199], [5.219, 6.588, 9.756], [4.563, 2.6, 8.337], [2.371, 7.984, 11.481], [3.256, 5.104, 11.552], [7.304, 5.02, 10.68], [5.439, 8.671, 7.831], [9.976, 9.35, 11.242], [3.94, 5.146, 5.31], [1.858, 6.798, 5.719], [3.048, 5.229, 9.951], [4.308, 0.776, 6.008], [6.034, 5.964, 11.024], [0.903, 8.706, 11.781], [6.03, 9.64, 8.982], [7.02, 7.79, 5.925], [6.031, 9.773, 12.27], [3.94, 1.1, 12.006], [7.302, 1.797, 8.394], [9.833, 8.741, 9.756], [4.41, 7.724, 5.564], [0.564, 7.515, 6.395], [7.085, 8.687, 11.607], [9.622, 7.086, 5.768], [4.414, 2.258, 5.259], [3.17, 2.228, 11.088], [7.062, 8.904, 10.007], [1.221, 1.483, 8.881], [6.127, 2.892, 8.435], [3.434, 6.524, 6.046], [2.543, 6.472, 12.176], [3.928, 3.719, 7.382], [5.436, 10.142, 5.651], [4.317, 1.161, 7.6], [8.194, 6.815, 6.519], [3.628, 3.622, 5.793], [8.135, 2.38, 7.11], [1.23, 8.384, 16.872], [0.884, 2.815, 6.377], [3.536, 6.479, 7.655], [10.142, 1.527, 9.131], [1.424, 10.497, 6.457], [8.848, 4.271, 8.623], [2.868, 0.084, 5.72], [5.616, 8.594, 6.215], [9.486, 3.394, 10.966], [0.703, 9.109, 6.138], [6.577, 7.187, 11.966], [2.809, 3.583, 11.941], [4.835, 10.159, 9.979], [10.112, 3.799, 6.289], [4.108, 2.656, 9.868], [3.649, 6.562, 9.23], [1.507, 2.741, 7.894], [4.878, 5.199, 11.93], [8.641, 8.861, 12.119], [4.564, 10.143, 11.584], [2.769, 7.781, 9.907], [3.276, 0.684, 21.073], [7.528, 8.926, 20.629], [10.141, 0.709, 23.211], [8.394, 10.093, 22.924], [10.176, 0.773, 20.949], [6.642, 9.771, 24.736], [8.392, 7.369, 22.732], [8.389, 2.12, 22.725], [8.374, 7.183, 20.545], [6.216, 0.613, 16.183], [2.527, 5.876, 16.055], [4.89, 8.624, 24.313], [10.112, 6.167, 21.126], [0.53, 4.394, 14.389], [1.39, 8.625, 24.317], [1.39, 4.847, 22.927], [3.388, 3.391, 14.925], [4.89, 10.094, 22.922], [8.39, 3.37, 24.311], [8.89, 2.432, 13.67], [8.391, 4.844, 22.925], [2.343, 8.501, 19.32], [6.91, 1.877, 17.594], [3.142, 2.078, 24.68], [3.145, 7.329, 24.689], [3.133, 3.142, 20.5], [6.641, 5.958, 23.216], [8.261, 5.776, 19.029], [10.441, 2.174, 17.619], [6.431, 3.964, 17.487], [4.888, 4.846, 22.925], [6.637, 7.33, 24.684], [6.64, 2.078, 24.678], [4.123, 5.804, 18.506], [1.546, 0.845, 18.679], [4.887, 7.371, 22.729], [8.646, 2.322, 16.353], [4.888, 2.12, 22.724], [10.137, 2.077, 24.683], [1.39, 10.095, 22.924], [3.14, 0.709, 23.21], [1.387, 7.373, 22.734], [10.394, 4.126, 16.866], [8.253, 0.17, 20.119], [8.392, 8.623, 24.315], [1.574, 1.683, 20.547], [3.139, 9.771, 24.737], [1.387, 2.122, 22.727], [4.889, 3.37, 24.31], [10.142, 9.77, 24.74], [10.138, 7.328, 24.693], [1.308, 7.178, 20.53], [10.14, 5.96, 23.218], [0.673, 9.527, 18.361], [1.389, 3.373, 24.313], [6.642, 0.707, 23.209], [3.139, 5.961, 23.217], [6.291, 9.017, 17.077], [6.032, 3.772, 20.195], [6.364, 7.414, 18.299], [8.569, 1.889, 18.871], [6.192, 5.395, 18.967], [4.953, 2.18, 20.534], [2.568, 4.571, 19.214], [6.64, 4.519, 24.738], [7.27, 10.277, 18.384], [8.126, 4.99, 14.964], [6.66, 6.222, 21.007], [2.824, 5.994, 20.984], [10.14, 4.518, 24.741], [2.832, 7.284, 17.461], [3.138, 4.519, 24.74], [1.346, 6.131, 18.765], [9.34, 3.608, 14.964], [5.136, 1.558, 18.645], [10.059, 8.416, 19.628], [8.748, 0.064, 14.753], [6.634, 0.932, 21.039], [2.641, 3.547, 17.523], [5.445, 5.102, 15.148], [4.268, 8.573, 16.87], [8.912, 3.73, 20.57], [0.747, 3.205, 19.443], [3.515, 1.044, 16.414], [9.965, 0.124, 17.292], [7.471, 8.373, 15.739], [9.35, 6.635, 16.782], [4.877, 8.733, 20.431], [1.04, 2.111, 15.905], [9.81, 0.495, 11.413], [1.867, 4.04, 15.746]]}, "structure_after_r2SCAN": {"cell_angstrom": [10.5, 10.5, 30.0], "elements": "O Si O O O O Si O O O Si O O Si O O Si Si Si O O Si O O O Si Si O Si O O O Si O O Si Si O O Si O Si O Si O O O O Si Si O O Si O O Si O O Si O O O O O O O Si O O O Si O O O Hf O O O O O Hf O O Hf O O Hf O O O Hf O O O Hf O O O Hf O Hf O O O O O O O O O O O Hf O O Hf Hf Hf O O Hf O O Hf Hf Hf Hf Hf Hf Hf O O O Hf Hf Hf O O O O O O Hf O O Ta O O Ra O O Ra O Ra O Ra O O Ra Ra O O Ta", "tags": "0100100010110011011101001011001101001001100010000001001000010111011011111122122211121122122121122121112221121222221121222221212221111111211112121111111111111111111", "positions_angstrom": [[7.891, 5.193, 6.398], [9.343, 1.825, 10.513], [6.822, 0.282, 8.128], [1.609, 0.13, 8.079], [1.892, 1.525, 10.353], [0.536, 1.276, 5.957], [8.693, 3.921, 7.062], [8.406, 7.182, 8.1], [3.52, 8.983, 12.053], [0.491, 7.145, 7.992], [8.846, 4.692, 10.174], [7.827, 1.728, 9.946], [2.058, 3.404, 5.448], [9.74, 7.282, 9.038], [9.688, 6.112, 10.182], [5.235, 6.531, 9.714], [4.563, 2.6, 8.337], [2.375, 7.971, 11.473], [3.236, 5.08, 11.545], [7.314, 5.005, 10.667], [5.439, 8.671, 7.831], [9.973, 9.345, 11.242], [3.94, 5.146, 5.31], [1.858, 6.798, 5.719], [3.033, 5.215, 9.936], [4.308, 0.776, 6.008], [6.032, 5.933, 11.017], [0.915, 8.705, 11.74], [6.03, 9.64, 8.982], [7.02, 7.79, 5.925], [6.045, 9.781, 12.241], [3.947, 1.086, 11.977], [7.302, 1.797, 8.394], [9.829, 8.744, 9.743], [4.41, 7.724, 5.564], [0.564, 7.515, 6.395], [7.09, 8.678, 11.592], [9.622, 7.086, 5.768], [4.414, 2.258, 5.259], [3.17, 2.21, 11.078], [7.071, 8.91, 9.987], [1.221, 1.483, 8.881], [6.127, 2.892, 8.435], [3.434, 6.524, 6.046], [2.536, 6.462, 12.155], [3.928, 3.719, 7.382], [5.436, 10.142, 5.651], [4.317, 1.161, 7.6], [8.194, 6.815, 6.519], [3.628, 3.622, 5.793], [8.135, 2.38, 7.11], [0.681, 8.863, 16.54], [0.884, 2.815, 6.377], [3.536, 6.479, 7.655], [10.143, 1.521, 9.128], [1.424, 10.497, 6.457], [8.848, 4.271, 8.623], [2.868, 0.084, 5.72], [5.616, 8.594, 6.215], [9.57, 3.412, 10.9], [0.703, 9.109, 6.138], [6.551, 7.191, 11.912], [2.773, 3.56, 11.886], [4.826, 10.144, 9.963], [10.112, 3.799, 6.289], [4.106, 2.641, 9.855], [3.657, 6.54, 9.236], [1.507, 2.741, 7.894], [4.859, 5.182, 11.897], [8.639, 8.849, 12.102], [4.572, 10.13, 11.577], [2.792, 7.773, 9.897], [2.68, 1.168, 20.772], [6.955, 9.411, 20.362], [9.56, 1.208, 22.909], [7.813, 10.592, 22.622], [9.595, 1.26, 20.67], [6.061, 10.27, 24.434], [7.812, 7.868, 22.43], [7.808, 2.618, 22.422], [7.782, 7.664, 20.191], [5.688, 1.006, 15.894], [1.907, 6.354, 15.763], [4.31, 9.122, 24.011], [9.518, 6.658, 20.818], [0.045, 4.794, 14.011], [0.809, 9.124, 24.014], [0.809, 5.345, 22.624], [2.931, 3.962, 14.619], [4.31, 10.592, 22.619], [7.809, 3.869, 24.008], [8.53, 2.705, 13.287], [7.81, 5.343, 22.622], [1.759, 8.958, 19.004], [6.375, 2.314, 17.278], [2.561, 2.577, 24.378], [2.564, 7.828, 24.387], [2.55, 3.616, 20.174], [6.06, 6.457, 22.913], [7.655, 6.271, 18.677], [9.884, 2.617, 17.288], [5.876, 4.415, 17.211], [4.308, 5.344, 22.623], [6.057, 7.829, 24.382], [6.059, 2.577, 24.376], [3.545, 6.27, 18.171], [0.952, 1.302, 18.379], [4.306, 7.869, 22.427], [8.087, 2.729, 15.99], [4.308, 2.618, 22.422], [9.556, 2.576, 24.381], [0.809, 10.593, 22.622], [2.559, 1.208, 22.907], [0.806, 7.871, 22.432], [9.835, 4.535, 16.471], [7.661, 0.646, 19.85], [7.811, 9.121, 24.013], [0.984, 2.174, 20.233], [2.558, 10.27, 24.434], [0.806, 2.62, 22.424], [4.308, 3.869, 24.008], [9.562, 10.268, 24.438], [9.557, 7.826, 24.39], [0.717, 7.638, 20.204], [9.559, 6.459, 22.916], [0.096, 9.986, 18.036], [0.808, 3.871, 24.01], [6.062, 1.206, 22.906], [2.558, 6.459, 22.915], [5.724, 9.451, 16.822], [5.417, 4.258, 19.919], [5.747, 7.922, 18.122], [8.022, 2.338, 18.544], [5.613, 5.862, 18.692], [4.371, 2.648, 20.219], [1.986, 5.025, 18.878], [6.059, 5.017, 24.436], [6.678, 10.74, 18.126], [7.635, 5.288, 14.508], [6.102, 6.681, 20.717], [2.235, 6.484, 20.681], [9.559, 5.016, 24.438], [2.266, 7.755, 17.165], [2.558, 5.017, 24.438], [0.758, 6.591, 18.446], [8.872, 3.944, 14.592], [4.589, 2.048, 18.335], [9.455, 8.883, 19.273], [8.166, 0.424, 14.533], [6.048, 1.429, 20.743], [2.058, 3.991, 17.21], [5.015, 5.704, 15.023], [3.701, 9.036, 16.576], [8.299, 4.194, 20.281], [0.163, 3.68, 19.122], [2.947, 1.46, 16.189], [9.395, 0.574, 16.952], [6.866, 8.68, 15.515], [8.924, 7.008, 16.464], [4.281, 9.209, 20.156], [0.518, 2.545, 15.575], [9.808, 0.487, 11.398], [1.367, 4.496, 15.41]]}, "run_times": ["melt and quench of 2 cells with the learned potential PET-MAD, 64 runs (163 atoms): 2,093 to 5,482 s each on 4 vCPUs (AMD EPYC, Intel Xeon).", "r²SCAN relaxation, 128 runs (163 atoms): 359 to 2,235 s each on 16 vCPUs (AMD EPYC, Intel Xeon).", "HSE06 single point, 4 runs (163 atoms): 521 to 1,198 s each on 16 vCPUs (AMD EPYC, Intel Xeon)."]}